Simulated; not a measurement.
{"formula": "LaZn3P3", "space_group": "P6_3/mmc", "property": "elastic stiffness", "method": {"name": "r²SCAN, from the stresses under small strains with the atoms relaxed, at 0 K", "program": "dft", "known_error": "In our tests of r²SCAN on semiconductors and insulators without moments, the bulk modulus was typically 6% from the measured one (167 crystals), and the shear modulus 4%, mostly too high (57)."}, "caution": "Some of these results are doubtful; see the notes after them.", "structure": {"cell": {"a": 4.048, "c": 20.195}, "sites": [["La", "2a", 0, 0, 0], ["Zn", "2c", "1/3", "2/3", 0.25], ["Zn", "4f", "1/3", "2/3", 0.6314], ["P", "2d", "1/3", "2/3", 0.75], ["P", "4f", "1/3", "2/3", 0.09]], "relaxed_in": "r²SCAN", "starting_structure": "a calculated one from the Materials Project"}, "values": {"bulk_modulus_GPa": null, "shear_modulus_GPa": null, "young_modulus_GPa": null, "poisson_ratio": null, "elastically_stable": null, "elastic_constants_GPa": null, "density_g_per_cm3": 4.96}, "ground_state": {"method": "r²SCAN", "program": "dft", "energy_above_hull_meV_per_atom": 7, "magnetic_order": "none"}, "notes_on_the_results": {"notes": ["A strain of about 1% moves atoms by up to 0.30 Å, too far for the stresses to be taken as linear in it, so there are no reliable elastic constants. The crystal is very soft along that motion, or unstable. Atoms of the site P1, counting that element's sites in the structure's order, move furthest, one of them roughly along [1−10], under the strain ε₁ = −0.2%, ε₂ = −0.8%, ε₄ = −0.7%, ε₅ = +1.3%, ε₆ = −0.9% (x along a and y in the plane of a and b).", "A linear fit to the stresses all the same gives, in GPa, C₁₁ = 146, C₁₂ = 61.7, C₁₃ = 31.3, C₃₃ = 148, C₄₄ = 37.5 (atoms relaxed under strains of about 1%, x along a and y in the plane of a and b). Hill's mean of those gives a bulk modulus of 76.3 GPa and a shear modulus of 43.7 GPa. These numbers may be far off, and don't count as results.", "The remaining notes are on the crystal's structure and ground state.", "The crystal lies 7 meV per atom above another structure of this formula, one built by analogy with a form of LaZn₃As₃, in space group Pnma.", "In r²SCAN, a gap as narrow as this crystal's is often half the real one, or less."]}, "run_times": {"this_property": ["r²SCAN relaxation in a fixed cell for the elastic constants, 4 runs (14 atoms, 1,156 k-points): from 69 s (4 steps) to 8.8 min (14 steps) on 16 vCPUs (AMD EPYC), summing to 18 min."]}}